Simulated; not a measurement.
{"series": "Substitutes for B, and its vacancy, at the 30° Shockley partial (B core) in BAs", "what_changes": "the defect", "about": "These values are gathered from the members' own records, and the series may have further members that aren't given here. A pair of members is compared in the methods that have both. The methods disagree on it if two put it in opposite orders, each by more than any stated margin, and it's otherwise too close to tell if one is within that margin. Signs are counted likewise. A percentage is null where the mean size is within the margin. Agreement between methods doesn't show that they're right.", "quantities": [{"quantity": "the binding energy at the best place found, with the Fermi level at mid-gap unless a note says otherwise, in eV (positive for attraction)", "methods_and_checks": ["Plane-wave PAW DFT, on periodic arrays of dislocations 1 to 4 nm apart. r²SCAN relaxed the structures, and the other methods are single points. This kind of calculation missed its small check against measurements. In Si, r²SCAN binds neutral O 44% and neutral B 90% more strongly than measured, and neutral Au 53% more weakly, though measurements average over sites. A weaker check of sites, mostly against images of nitride alloys, passed with 9 of 10: in eight cases in GaN, AlN and diamond (four from one experiment) r²SCAN puts the solute on the observed side of the core, as its size alone would, and in GaN it picks the dislocation that gathers more Al, but not the one that gathers more Mg. Binding energies in other hosts, and the charge levels, are unchecked."], "members": [{"member": "vacancy", "note": "Its charge is −1 at the core and −1 in the perfect crystal. In r²SCAN the clean cell would itself take up charge at that Fermi level, so the neutral line isn't the true reference there. Its record lists other doubts.", "r²SCAN": 1.02, "HSE06": 1.08, "dielectric-dependent r²SCAN hybrid": 1.04}, {"member": "Be", "note": "Its charge is −1 at the core and −1 in the perfect crystal. In r²SCAN the clean cell would itself take up charge at that Fermi level, so the neutral line isn't the true reference there. Its record lists other doubts.", "r²SCAN": 0.24, "HSE06": 0.24, "dielectric-dependent r²SCAN hybrid": 0.25}, {"member": "C", "note": "Its charge is +1 at the core and +1 in the perfect crystal. In r²SCAN the clean cell would itself take up charge at that Fermi level, so the neutral line isn't the true reference there. Its record lists other doubts.", "r²SCAN": 0.91, "HSE06": 0.91, "dielectric-dependent r²SCAN hybrid": 0.92}, {"member": "Mg", "note": "Its charge is −1 at the core and −1 in the perfect crystal. In r²SCAN the clean cell would itself take up charge at that Fermi level, so the neutral line isn't the true reference there. Its record lists other doubts.", "r²SCAN": 1.03, "HSE06": 1.04, "dielectric-dependent r²SCAN hybrid": 1.05}, {"member": "Al", "note": "In r²SCAN the clean cell would itself take up charge at that Fermi level, so the neutral line isn't the true reference there.", "r²SCAN": 0.83, "HSE06": 0.85, "dielectric-dependent r²SCAN hybrid": 0.85}, {"member": "Si", "note": "Its charge is +1 at the core and +1 in the perfect crystal. In r²SCAN the clean cell would itself take up charge at that Fermi level, so the neutral line isn't the true reference there. Its record lists other doubts.", "r²SCAN": 0.97, "HSE06": 1.01, "dielectric-dependent r²SCAN hybrid": 0.99}, {"member": "P", "note": "Its charge is +2 at the core and +1 in the perfect crystal. The guest has left its site and is bonded to B, as when it changes places with a neighbour, both at the core and in the perfect crystal. In r²SCAN the clean cell would itself take up charge at that Fermi level, so the neutral line isn't the true reference there. Its record lists other doubts.", "r²SCAN": 1.37, "HSE06": 1.55, "dielectric-dependent r²SCAN hybrid": 1.48}, {"member": "Ti", "note": "Its charge is +1 at the core and 0 in the perfect crystal. In r²SCAN the clean cell would itself take up charge at that Fermi level, so the neutral line isn't the true reference there. Its record lists other doubts.", "r²SCAN": 2.17, "HSE06": 2.11, "dielectric-dependent r²SCAN hybrid": 2.08}, {"member": "Cr", "note": "In r²SCAN the clean cell would itself take up charge at that Fermi level, so the neutral line isn't the true reference there.", "r²SCAN": 1.54, "HSE06": 1.64, "dielectric-dependent r²SCAN hybrid": 1.6}, {"member": "Mn", "note": "Its charge is 0 at the core and −1 in the perfect crystal. In r²SCAN the clean cell would itself take up charge at that Fermi level, so the neutral line isn't the true reference there.", "r²SCAN": 1.28, "HSE06": 1.18, "dielectric-dependent r²SCAN hybrid": 1.2}, {"member": "Fe", "note": "Its charge is 0 at the core and −1 in the perfect crystal. In r²SCAN the clean cell would itself take up charge at that Fermi level, so the neutral line isn't the true reference there. Its record lists other doubts.", "r²SCAN": 1.12, "HSE06": 0.98, "dielectric-dependent r²SCAN hybrid": 1.02}, {"member": "Ni", "note": "Its charge is −1 at the core and −1 in the perfect crystal. In r²SCAN the clean cell would itself take up charge at that Fermi level, so the neutral line isn't the true reference there. Its record lists other doubts.", "r²SCAN": 1.11, "HSE06": 1.03, "dielectric-dependent r²SCAN hybrid": 0.99}, {"member": "Cu", "note": "Its charge is 0 at the core and −1 in the perfect crystal. In r²SCAN the clean cell would itself take up charge at that Fermi level, so the neutral line isn't the true reference there.", "r²SCAN": 1.05, "HSE06": 1.1, "dielectric-dependent r²SCAN hybrid": 1.04}, {"member": "Zn", "note": "Its charge is −1 at the core and −1 in the perfect crystal. In r²SCAN the clean cell would itself take up charge at that Fermi level, so the neutral line isn't the true reference there. Its record lists other doubts."}, {"member": "Ga", "note": "In r²SCAN the clean cell would itself take up charge at that Fermi level, so the neutral line isn't the true reference there.", "r²SCAN": 0.74, "HSE06": 0.77, "dielectric-dependent r²SCAN hybrid": 0.75}, {"member": "Ge", "note": "Its charge is +1 at the core and +1 in the perfect crystal. In r²SCAN the clean cell would itself take up charge at that Fermi level, so the neutral line isn't the true reference there. Its record lists other doubts.", "r²SCAN": 0.98, "HSE06": 1.01, "dielectric-dependent r²SCAN hybrid": 1.0}, {"member": "As", "note": "Its charge is +2 at the core and +1 in the perfect crystal. In r²SCAN the clean cell would itself take up charge at that Fermi level, so the neutral line isn't the true reference there. Its record lists other doubts.", "r²SCAN": 1.4, "HSE06": 1.58, "dielectric-dependent r²SCAN hybrid": 1.51}, {"member": "Cd", "note": "Its charge is −1 at the core and −1 in the perfect crystal. In r²SCAN the clean cell would itself take up charge at that Fermi level, so the neutral line isn't the true reference there. Its record lists other doubts.", "r²SCAN": 1.03, "HSE06": 1.03, "dielectric-dependent r²SCAN hybrid": 1.04}, {"member": "In", "note": "In r²SCAN the clean cell would itself take up charge at that Fermi level, so the neutral line isn't the true reference there.", "r²SCAN": 1.13, "HSE06": 1.14, "dielectric-dependent r²SCAN hybrid": 1.15}, {"member": "Sn", "note": "Its charge is +1 at the core and +1 in the perfect crystal. In r²SCAN the clean cell would itself take up charge at that Fermi level, so the neutral line isn't the true reference there. Its record lists other doubts.", "r²SCAN": 1.24, "HSE06": 1.25, "dielectric-dependent r²SCAN hybrid": 1.26}, {"member": "Au", "note": "Its charge is 0 at the core and −1 in the perfect crystal. In r²SCAN the clean cell would itself take up charge at that Fermi level, so the neutral line isn't the true reference there.", "r²SCAN": 1.82, "HSE06": 1.86, "dielectric-dependent r²SCAN hybrid": 1.82}]}]}